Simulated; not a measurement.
{"formula": "Sc2TeO6", "space_group": "P4_2/mnm", "property": "point defect", "of": {"defect": "N on O's site", "site": ["O", "8j", 0.3117, 0.3117, 0.3463]}, "method": {"name": "HSE06 supercell at one k-point, with the atoms held where r²SCAN left them after a search in PBEsol, and corrected for its size", "program": "VASP 6.6.1, with our DFT code for the band gap and the permittivities, and pydefect 0.10.1 for the correction"}, "notes": ["Charges from +1 to −1 were calculated, in a supercell of 72 atoms whose images lie 9.5 Å apart. There, at one mean-value k-point, away from Γ, VASP relaxed eleven defect structures with PBEsol, and then, with r²SCAN, the best at each charge that the defect held. A relaxation stops, often at its first step in the second functional, once it is predicted to gain under 4 meV more in the first or 8 meV in the second, and that gain is counted. One that runs out of steps may have up to 50 meV left. The size correction (after Kumagai and Oba) uses a static permittivity of 14.7 to 15.6 by axis. Of two sites it is on the one that is lowest at a charge of −1, by 0.00 eV in PBEsol. Its other charges were started only there, and on another site its levels may differ.", "VASP then ran HSE06 on three of the defect's structures and on the perfect cell, with the atoms held. Those are the states that were stable in r²SCAN or might become so, and the hybrid hasn't tested any other charge. The valence-band top is the perfect cell's highest level, moved by r²SCAN's step from its k-point to the true top, and the gap of 4.3 eV is HSE06's by our DFT code. These values leave out spin–orbit coupling, which hardly changes the ground state's gap.", "Each charge's spin was chosen at a k-point that splits degenerate levels, and in PBEsol unless another came close there, so a higher one may be the true one. Only the nearest neighbours are listed, so longer bonds may be left out.", "The remaining notes are on the crystal's structure and ground state.", "The gap in r²SCAN is typically 20 to 30% too narrow, by our tests."], "caution": "Some of these results are doubtful; see the notes after them.", "values": {"host_band_gap_eV": 4.35, "stable_charges": [1, 0, -1], "transition_levels": [{"charges": "+1/0", "above_valence_band_eV": 0.71, "below_conduction_band_eV": 3.63}, {"charges": "0/-1", "above_valence_band_eV": 2.19, "below_conduction_band_eV": 2.16}]}, "structure": {"cell": {"a": 4.739, "c": 9.46}, "sites": [["Sc", "4e", 0, 0, 0.3351], ["Te", "2a", 0, 0, 0], ["O", "4f", 0.2889, 0.2889, 0], ["O", "8j", 0.3117, 0.3117, 0.3463]], "relaxed_in": "r²SCAN", "starting_structure": "a calculated one from the Alexandria database"}, "ground_state": {"method": "r²SCAN", "program": "our DFT code", "energy_above_hull_meV_per_atom": 11, "magnetic_order": "none"}, "notes_on_the_results": {"notes": ["As the Fermi level rises through the gap, the defect's charge goes from +1 to 0, then −1. (+1/0) lies 0.71 eV above the valence-band top and 3.63 eV below the conduction-band bottom. (0/−1) lies 2.19 eV above the valence-band top and 2.16 eV below the conduction-band bottom.", "Counting from the valence-band top, the study from r²SCAN's energies, in the same gap, has (+1/0) at 0.81 eV; (0/−1) at 2.16 eV.", "At a charge of −1, it has 1 Te at 1.90 Å and 2 Sc at 2.03 to 2.06 Å, where O had 1 Te at 1.92 Å and 2 Sc at 2.09 to 2.13 Å. At a charge of 0, with one unpaired electron and 79% of the atoms' spin on one N, it has 1 Te at 1.97 Å and 2 Sc at 2.13 to 2.20 Å, where O had 1 Te at 1.92 Å and 2 Sc at 2.09 to 2.13 Å. At a charge of +1, with two unpaired electrons and 75% of the atoms' spin on one N, it has 1 Te at 2.03 Å and 2 Sc at 2.24 to 2.37 Å, where O had 1 Te at 1.92 Å and 2 Sc at 2.09 to 2.13 Å.", "HSE06 often makes so wide a gap too narrow, by a few tenths of an eV or, in the widest, by over 2 eV, so levels may lie further from one edge or both than is given, and one just inside the true gap may be missed.", "The remaining notes are on the crystal's structure and ground state.", "The crystal lies 11 meV per atom above another structure of this formula, one from the Materials Project in space group P321."], "on_the_method": {"known_error": "Only two deep acceptors' levels were checked, which were 0.06 and 0.13 eV deeper than measured."}}, "run_times": {"this_property": ["Our DFT code, r²SCAN single point (18 atoms, 75 k-points): 12 s on 4 vCPUs (Intel Xeon).", "Our DFT code, HSE06 single point with band energies (18 atoms, 32 k-points, bands at 1 k-point): 21 s on 16 vCPUs (AMD EPYC).", "Our DFT code, r²SCAN single point with band energies (18 atoms, 108 k-points, bands at 4 k-points): 21 s on 4 vCPUs (Intel Xeon).", "Our DFT code, r²SCAN DFPT Γ-point phonons, permittivity and Born charges with their ground state (18 atoms, 75 k-points, further k-points of its own for the field's response): 21 s on 16 vCPUs (AMD EPYC).", "pydefect, finite-size charge corrections, 12 runs: 1 to 3 s each on 4 vCPUs (AMD EPYC), summing to 27 s.", "Its runs, timed or not, include those on the perfect crystal, and the semilocal search for the defect's structures."]}}